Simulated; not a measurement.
{"formula": "Ga2O3", "space_group": "C2/m", "property": "point defect", "of": {"defect": "C on Ga's site", "site": ["Ga", "4i", 0.0905, 0, 0.2948]}, "method": {"name": "r²SCAN supercell at one k-point, searched from several starting structures in PBEsol, corrected for its size, and set against HSE06's band edges, with the energies of the states that are stable or nearly so from a larger supercell of 160 atoms", "program": "VASP 6.6.1, with our DFT code for the band edges and the permittivity, and pydefect 0.10.1 for the correction", "known_error": "This sort of defect wasn't checked systematically, but donors' levels deeper than 0.1 eV were 0.4 eV from measured ones on average, and anion vacancies' 0.6 eV; formation energies were 0.5 eV off for Schottky and Frenkel pairs, nearly all in halides, and a like calculation of neutral oxygen vacancies was 0.8 eV off; those tests had no larger supercell."}, "notes": ["A DX centre isn't ruled out, since the search has missed that deep state of charge −1 in other such donors. Only the nearest neighbours are listed, so longer bonds may be left out. An element's sites are numbered in the order in which the structure lists them. HSE06 often makes so wide a gap too narrow, by a few tenths of an eV or, in the widest, by over 2 eV, so levels may lie further from one edge or both than is given, and one just inside the true gap may be missed. The edges' error also passes into the formation energies of charged states, and of those with a shallow or localised carrier.", "The remaining notes are on the crystal's structure and ground state.", "The gap in r²SCAN is typically 20 to 30% too narrow, by our tests."], "structure": {"cell": {"a": 12.255, "b": 3.039, "c": 5.808, "beta": 103.81}, "sites": [["Ga", "4i", 0.0905, 0, 0.2948], ["Ga", "4i", 0.3413, 0, 0.1855], ["O", "4i", 0.1642, 0, 0.6092], ["O", "4i", 0.1733, 0, 0.0635], ["O", "4i", 0.4963, 0, 0.7562]], "relaxed_in": "r²SCAN", "starting_structure": "a measured one from the Crystallography Open Database"}, "values": {"host_band_gap_eV": 4.18, "stable_charges": [1, 0], "further_charges_may_be_stable": true, "transition_levels": [{"charges": "+1/0", "above_valence_band_eV": 4.15, "below_conduction_band_eV": 0.03, "kind": "shallow donor"}], "formation_energy_with_fermi_level_at_valence_band_top_eV": {"+1": -0.97, "0": 3.18, "-1": 7.92}, "formation_energy_with_fermi_level_in_mid_gap_eV": 1.12, "growth_for_these_energies": {"favours_the_defect": "most", "chemical_potentials_from_elements_at_0_K_eV": {"C": 0.0, "Ga": -2.15}, "in_equilibrium_with": ["elemental C", "solid CO₂ from the Materials Project"]}}, "ground_state": {"method": "r²SCAN", "program": "our DFT code", "energy_above_hull_meV_per_atom": 0, "magnetic_order": "none"}, "notes_on_the_results": {"notes": ["Charges from +1 to −1 were calculated, in a supercell of 80 atoms whose images lie 9.5 Å apart. There, at one mean-value k-point, away from Γ, VASP relaxed 27 defect structures with PBEsol, and then, with r²SCAN, the best at each charge that the defect held. A relaxation stops, often at its first step in the second functional, once it is predicted to gain under 4 meV more in the first or 8 meV in the second, and that gain is counted. One that runs out of steps may have up to 50 meV left. The size correction (after Kumagai and Oba) uses a static permittivity of 10.0 to 12.4 by axis. Each of two sites of Ga had its own search through the charges. The numbers here are for the site Ga1, on which the defect costs least in r²SCAN, to within 0.05 eV, at a charge of +1.", "Aligned by the mean electrostatic potential, HSE06's valence-band top lies 0.85 eV below r²SCAN's, and its conduction-band bottom 0.33 eV above r²SCAN's, whose gap is 3.00 eV with the supercell's settings. Unless it is said below, a deep level stays put while those edges move, so its depth changes by that edge's shift.", "With r²SCAN, VASP also relaxed the states that are stable or nearly so in a larger supercell, of 160 atoms whose images lie 12.2 Å apart, and corrected them likewise. That changed their energies by +0.11 eV at +1. The results include those changes, while the structures and any other state's energy are the first cell's. Counting from the valence-band top, the first cell alone gave (+1/0) shallow, about 0.03 eV from the conduction-band bottom by a hydrogen-like model. A still larger cell might move the formation energy by up to as much again, either way.", "The level (+1/0) is shallow: no deeper state of its electron was found by a search that began in PBEsol, and a hydrogen-like model with a calculated band mass of 0.26 free-electron masses binds it by roughly 0.03 eV. No negative state was found to be stable in the gap (though the crossing (+1/−1) lies only 0.26 eV inside the conduction band).", "At a charge of +1, it has 3 O at 1.27 to 1.32 Å, where Ga had 4 O at 1.83 to 1.87 Å, and lies 0.5 Å off the site.", "At a charge of −1 it or the atoms near it can rearrange, but the best such structure that was found misses being stable by 0.56 eV where it comes nearest: it has 3 O at 1.38 to 1.49 Å, where Ga had 4 O at 1.83 to 1.87 Å, and lies 1.3 Å off the site.", "The levels on the other site are only for information, and are from r²SCAN's energies in the first supercell, counted from HSE06's valence-band top. On Ga2 it costs 1.59 eV more in mid-gap, and has (+1/0) at 3.49 eV.", "O₂ is taken as no richer than at 1000 K and 1 bar, and all else is at 0 K. With the Fermi level less than 0.97 eV above the valence-band top its energy is below zero, so it would form until it had pushed the Fermi level back."]}, "run_times": {"this_property": ["Our DFT code, r²SCAN single point (10 atoms, 96 k-points): 14 s on 4 vCPUs (Intel Xeon).", "Our DFT code, HSE06 single point with band energies (10 atoms, 72 k-points, bands at 5 k-points): 32 s on 16 vCPUs (Intel Xeon).", "Our DFT code, r²SCAN single point with band energies (10 atoms, 200 k-points, bands at 4 k-points): 5 s on 4 vCPUs (Intel Xeon).", "Our DFT code, r²SCAN DFPT Γ-point phonons, permittivity and Born charges with their ground state (10 atoms, 96 k-points, 96-point k-mesh for the density and further k-points of its own for the field's response): 20 s on 16 vCPUs (Intel Xeon).", "pydefect, finite-size charge corrections, 37 runs: 2 to 4 s each on 4 vCPUs (AMD EPYC), summing to 87 s.", "Its runs, timed or not, include those on the perfect crystal, and any on an element, but not those behind its hull of competing phases."]}}